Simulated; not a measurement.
{"formula": "NiCmO3", "space_group": "Pnma", "property": "band gap", "method": {"name": "HSE06, without phonons or spin–orbit coupling", "program": "dft"}, "notes": ["HSE06 exaggerates a metal's splitting of the spins, and can make a half-metal of one that really has no such gap, or no moments.", "The calculation keeps the crystal's symmetry, so it could miss a gap that needs orbitals or charges to order, or atoms to pair.", "The remaining notes are on the crystal's structure and ground state.", "Nearly all the compounds of Cm from which the hull is built are copies of like elements' compounds, so a missing competing phase is likelier than usual.", "r²SCAN+U can choose the wrong magnetic order, or give one to a crystal that really has none."], "caution": "Some of these results are doubtful; see the notes after them.", "structure": {"cell": {"a": 5.507, "b": 7.599, "c": 5.343}, "sites": [["Ni", "4a", 0, 0, 0], ["Cm", "4c", 0.0574, 0.25, 0.4863], ["O", "4c", 0.4803, 0.25, 0.588], ["O", "8d", 0.2056, 0.5463, 0.7053]], "relaxed_in": "r²SCAN+U (U = 2.4 eV on Ni)", "starting_structure": "a guess, made by putting other elements into another crystal's structure, with its cell estimated from like compounds, by learned potentials and a fit to DFT's volumes"}, "values": {"band_gap_eV": 0.0, "gap_of_one_spin_eV": 4.06, "sizes_of_the_largest_moments_within_atomic_spheres_μB": {"Cm": 6.39, "Ni": 1.23}}, "ground_state": {"method": "r²SCAN+U", "program": "dft", "energy_above_hull_meV_per_atom": 15, "band_gap_eV": 0.0, "band_gap_with_spin_orbit_eV": 0.0, "magnetic_order": "ferromagnetic"}, "notes_on_the_results": {"notes": ["The valence and conduction bands overlap, by at least 0.38 eV.", "It is a half-metal in HSE06: the minority spin has a gap of 4.06 eV, with the Fermi level about 1.7 eV above the gap's lower edge.", "In r²SCAN+U it is a half-metal too.", "The remaining notes are on the crystal's structure and ground state.", "The crystal comes out as a metal with its U, which suits insulators: a U favours moments, and an order of charges or orbitals that would open a gap can be missed.", "Spin–orbit coupling takes the ground state's density of states at the Fermi level from 0.25 to 0.43 per eV per atom."], "on_the_method": {"known_error": "In our tests HSE06 and r²SCAN disagreed on which magnets are half-metals, as on Co₂MnSi and Co₂FeSi, and we have no test of one spin's gap against measurement."}}, "run_times": {"this_property": ["HSE06 single point with band energies, 4 runs (20 atoms, 64 k-points, bands at 9 k-points, spin-polarised): 14 to 19 min each on 16 vCPUs (Intel Xeon), summing to 69 min.", "PBEsol+U single point, 7 runs (20 atoms, 18 k-points, spin-polarised): 21 to 61 s each on 4 vCPUs (Intel Xeon), summing to 4.0 min.", "PBEsol+U search for the lowest filling of the orbitals (20 atoms, 18 k-points, spin-polarised, light settings): 5.0 min on 4 vCPUs (Intel Xeon).", "Together these used 19 vCPU-hours."]}}